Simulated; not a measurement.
{"formula": "ScGeTe4", "space_group": "Cmc2_1", "property": "relaxed structure and formation energy", "method": {"name": "r²SCAN+rVV10", "program": "dft", "known_error": "On layered crystals in our tests, it missed measured formation enthalpies by 0.08 eV per atom and volumes by 1.9% on average. Its competing phases and elements may have used any of our builds. Put on one zero, their energies agreed within 0.13 meV per atom in nine of ten, but about one magnetic run in fifty ended in another state."}, "notes": ["A learned potential took the relaxation's first steps, and DFT finished it. No distortion of lower symmetry was looked for, except any that an order of spins or orbitals brings, so the crystal may be unstable against one.", "The values with spin–orbit coupling rest on a further run, with no atom moved. All the others leave it out.", "The hull is built from a list of measured and predicted phases of these elements, in the same method. Most of those were relaxed by a learned potential and then loosely by DFT, which in a few left the potential's cell as it was.", "In our tests the cohesive energies of 22 transition metals missed by 0.4 eV per atom on average, and a compound carries its elements' errors in proportion.", "The states at the Fermi level are averaged over about 0.1 eV.", "A label such as Te1 counts that element's sites, in the structure's order.", "The formation energy is relative to hcp Sc (ferromagnetic in r²SCAN+rVV10, unlike the real metal; the moments lower that metal by about 40 meV per Sc atom), diamond Ge and trigonal Te.", "Our list of phases has no other structure of this formula, so none was compared."], "values": {"formation_energy_eV_per_atom": -0.572, "energy_above_hull_meV_per_atom": 52, "cohesive_energy_eV_per_atom": 3.62, "band_gap_eV": 0.0, "states_at_fermi_level_per_eV_per_atom": 0.29, "unenhanced_sommerfeld_coefficient_mJ_per_K2_per_mol_of_atoms": 0.68, "density_g_per_cm3": 5.85, "volume_Å3_per_atom": 29.73, "magnetic_order": "none", "formation_energy_with_spin_orbit_eV_per_atom": -0.572, "band_gap_with_spin_orbit_eV": 0.0, "states_at_fermi_level_with_spin_orbit_per_eV_per_atom": 0.3, "dimensions_of_bonding": 2, "is_polar": true, "nearest_neighbours_Å": {"Ge–Te": 2.67, "Te–Te": 2.71, "Sc–Te": 2.94}, "neighbours": {"Sc": "7 Te at 2.94 to 3.10 Å and 1 Ge at 3.02 Å", "Ge": "5 Te (1 at 2.67, 2 at 2.69 and 2 at 3.41 Å) and 1 Sc at 3.02 Å [2 more Te at 3.68 Å]", "Te1": "2 Ge at 2.69 Å (94° apart) and 1 Sc at 2.97 Å", "Te2": "1 Ge at 2.67 Å and 2 Sc at 2.94 Å", "Te3": "1 Te at 2.71 Å, 2 Sc at 3.10 Å and 2 Ge at 3.41 Å", "Te4": "1 Te at 2.71 Å and 2 Sc at 2.99 Å"}, "shortest_distances_of_other_pairs_Å": {"Sc–Sc": 3.92, "Ge–Ge": 3.92}, "lowest_mixture_of_other_formulas": [{"formula": "Sc2Te3", "space_group": "Fddd", "share_of_atoms": 0.417, "formation_energy_eV_per_atom": -1.442, "structure_is_from": "the Materials Project"}, {"formula": "GeTe", "space_group": "R-3m", "share_of_atoms": 0.333, "formation_energy_eV_per_atom": -0.069, "structure_is_from": "Alexandria"}, {"formula": "Te", "share_of_atoms": 0.25}], "energy_above_that_mixture_meV_per_atom": 52}, "structure": {"cell": {"a": 3.92, "b": 16.217, "c": 11.223}, "sites": [["Sc", "4a", 0, 0.158, 0], ["Ge", "4a", 0, 0.2724, 0.2126], ["Te", "4a", 0, 0.1163, 0.7419], ["Te", "4a", 0, 0.2145, 0.4358], ["Te", "4a", 0, 0.3994, 0.6977], ["Te", "4a", 0, 0.4813, 0.4872]], "relaxed_in": "r²SCAN+rVV10", "before_relaxation": {"source": "a calculated one from the Alexandria database", "space_group": "Cmc2_1", "cell": {"a": 3.951, "b": 16.776, "c": 11.253}, "sites": [["Sc", "4a", 0, 0.1598, 0], ["Ge", "4a", 0, 0.2725, 0.2112], ["Te", "4a", 0, 0.1175, 0.7423], ["Te", "4a", 0, 0.2155, 0.4366], ["Te", "4a", 0, 0.394, 0.6983], ["Te", "4a", 0, 0.4738, 0.4854]]}}, "notes_on_the_results": {"notes": ["Through its 7 Te, Sc shares faces with 2 Sc, edges with 3 Ge, and corners with 2 Ge. Through its 5 Te, Ge shares edges with 3 Sc and 2 Ge, and corners with 2 Sc.", "The strongest bonds, judged by their lengths, form layers, and the shortest contact between those is Te–Te at 3.78 Å.", "No lower state came from starting with parallel spins.", "Its electrons could fill whole bands, but these overlap the next by at least 1.29 eV."]}, "run_times": {"relaxation_and_ground_state": ["The learned potential PET-MAD, first guess at the structure, which DFT may not use (12 atoms): 18 s on 4 vCPUs (AMD EPYC).", "r²SCAN+rVV10 single point, 4 runs (12 atoms): from 13 s (120 k-points, light settings) to 38 s (120 k-points, spin-polarised, light settings) on 4 vCPUs (Intel Xeon), summing to 2.0 min.", "r²SCAN+rVV10 relaxation, 2 runs (12 atoms): 48 s (120 k-points, 8 steps) and 2.2 min (270 k-points, 6 steps) on 4 vCPUs.", "r²SCAN+rVV10 single point with band energies (12 atoms, 144 k-points, bands at 133 k-points): 4 s on one H100 GPU.", "r²SCAN+rVV10 single point with density of states (12 atoms, 81 k-points, 648-point k-mesh for the density of states): 91 s on 4 vCPUs (Intel Xeon).", "r²SCAN+rVV10+SOC single point with density of states (12 atoms, 81 k-points, 648-point k-mesh for the density of states): 69 s on 16 vCPUs (AMD EPYC).", "Together these used 46 vCPU-minutes and 4 s of an H100."]}}